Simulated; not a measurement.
{"formula": "Bi12TiO20", "space_group": "I23", "property": "refractive index and optical absorption", "method": {"name": "r²SCAN by independent particles, moved to HSE06's gap, without excitons, local fields, phonons or spin–orbit coupling", "program": "dft", "known_error": "In our tests on 54 crystals with direct gaps over 1.2 eV, it missed the refractive index measured below the gap by 3% on average, while Abbe numbers were about a quarter too high, and absorption near the edge was often only half the measured."}, "notes": ["If p, d or f levels of Bi form a band edge, spin–orbit coupling mixes them, which can brighten a weak or forbidden transition, though not one that parity forbids.", "The onsets share the error of HSE06's gap. In our tests on 25 oxides of early transition metals to which it gave 2 to 4 eV, HSE06 missed the measured gap, mostly an edge of absorption, by 0.4 eV on average, and was usually too wide.", "Coordinates of k are in the reciprocal axes of the conventional cell.", "The remaining notes are on the crystal's structure and ground state.", "With spin–orbit coupling a gap in r²SCAN is usually too narrow, so it needn't be nearer the real one than the gap without."], "caution": "Some of these results are doubtful; see the notes after them.", "values": {"refractive_index_at_long_wavelengths": 2.33, "electronic_permittivity": 5.44, "refractive_index_at_589_nm": 2.43, "abbe_number": 19, "onset_of_direct_absorption_at_1_per_μm_eV": 3.95, "onset_above_band_gap_eV": 0.43, "onset_of_direct_absorption_at_10_per_μm_eV": 4.09, "direct_absorption_at_589_nm_per_μm": 0, "efficiency_of_an_ideal_solar_cell_0.5_μm_thick_by_direct_absorption_percent": 0.0}, "measured": ["The measured refractive index is 2.563, for light of 633 nm (quoted by Matusevich, thesis, 2011).", "An index that is measured with visible or near-infrared light lies above its long-wavelength limit, and the more so the nearer the light is to the gap.", "Measured: refractive index 2.56."], "structure": {"cell": {"a": 10.217}, "sites": [["Bi", "24f", 0.0159, 0.1769, 0.3189], ["Ti", "2a", 0, 0, 0], ["O", "8c", 0.1932, 0.1932, 0.1932], ["O", "8c", 0.3967, 0.3967, 0.3967], ["O", "24f", 0.0125, 0.3667, 0.7478]], "relaxed_in": "r²SCAN", "starting_structure": "a calculated one from the Materials Project"}, "ground_state": {"method": "r²SCAN", "program": "dft", "energy_above_hull_meV_per_atom": 0, "magnetic_order": "none"}, "notes_on_the_results": {"notes": ["Every transition is moved up by 0.68 eV, which makes the least direct gap 3.94 eV, as in HSE06. The band gap in HSE06 is 3.53 eV, and without phonons nothing is absorbed between the two.", "The transition across r²SCAN's least direct gap, at a point near k = (0.59, 0.03, 0), is weak: its Kane energy 2|p|²/m is 0.14 eV, as a mean over polarisations. The first transition at that point whose mean Kane energy is 1 eV or more lies 1.19 eV higher.", "Up to 11 eV, the mean ε₂, smoothed, has a peak of 9.3 at 6.3 eV.", "Spin–orbit coupling, which is left out, narrows the least direct gap by 0.44 eV, and may move the onsets by as much.", "The remaining notes are on the crystal's structure and ground state.", "The ground state's band edges weren't searched for again with spin–orbit coupling, so its gap with that may be too wide.", "Without spin–orbit coupling, a wide gap in r²SCAN of an oxide of Bi is typically within about 10% of the measured edge of absorption."]}, "run_times": {"this_property": ["HSE06 single point with band energies (33 atoms, 3×3×3 k-mesh, bands at 2 k-points): 1.7 min on 16 vCPUs (AMD EPYC).", "r²SCAN single point with independent-particle optics, 2 runs (33 atoms, 32 k-points): 54 s (1 k-point for the optics, 60 empty bands) and 6.5 min (114 empty bands) on 4 vCPUs (AMD EPYC).", "Together these used 57 vCPU-minutes."]}}